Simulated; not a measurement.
{"formula": "Li5Ba2As3", "space_group": "Cmc2_1", "property": "electric field gradients and quadrupole couplings", "method": {"name": "r²SCAN", "program": "dft", "known_error": "In our tests on 74 crystals, 83 quadrupole couplings of various elements lay typically 10% from the measured ones, and within 25% four times in five, though small ones can be far off."}, "notes": ["The gradients are for atoms at rest. Vzz is the tensor's principal value of largest size. A coupling is the size of eQVzz/h, for the isotope's tabulated quadrupole moment Q (Stone, IAEA, INDC(NDS)-0833, 2021). A site's number counts its element's sites in the structure's order.", "The remaining notes are on the crystal's structure and ground state.", "The gap in r²SCAN is typically 20 to 30% too narrow, by our tests."], "caution": "Some of these results are doubtful; see the notes after them.", "values": {"sites": {"Li1": {"Vzz_1e21_V_per_m2": -0.039, "asymmetry": 0.87, "isotope": "7Li", "quadrupole_coupling_size_MHz": 0.038, "highest_NQR_line_MHz": 0.021}, "Li2": {"Vzz_1e21_V_per_m2": 0.31, "asymmetry": 0.09, "isotope": "7Li", "quadrupole_coupling_size_MHz": 0.297, "highest_NQR_line_MHz": 0.149}, "Li3": {"Vzz_1e21_V_per_m2": 0.085, "asymmetry": 0.61, "isotope": "7Li", "quadrupole_coupling_size_MHz": 0.082, "highest_NQR_line_MHz": 0.044}, "Li4": {"Vzz_1e21_V_per_m2": -0.113, "asymmetry": 0.63, "isotope": "7Li", "quadrupole_coupling_size_MHz": 0.109, "highest_NQR_line_MHz": 0.058}, "Li5": {"Vzz_1e21_V_per_m2": 0.39, "asymmetry": 0.04, "isotope": "7Li", "quadrupole_coupling_size_MHz": 0.375, "highest_NQR_line_MHz": 0.188}, "Ba1": {"Vzz_1e21_V_per_m2": 11.9, "asymmetry": 0.89, "isotope": "137Ba", "quadrupole_coupling_size_MHz": 67.7, "highest_NQR_line_MHz": 38.1}, "Ba2": {"Vzz_1e21_V_per_m2": 10.4, "asymmetry": 0.69, "isotope": "137Ba", "quadrupole_coupling_size_MHz": 59.6, "highest_NQR_line_MHz": 32.0}, "As1": {"Vzz_1e21_V_per_m2": 2.85, "asymmetry": 0.04, "Vzz_axis": "at 75° to its shortest bond (to Li)", "isotope": "75As", "quadrupole_coupling_size_MHz": 21.4, "highest_NQR_line_MHz": 10.7}, "As2": {"Vzz_1e21_V_per_m2": 6.15, "asymmetry": 0.37, "Vzz_axis": "towards a neighbouring Li", "isotope": "75As", "quadrupole_coupling_size_MHz": 46.3, "highest_NQR_line_MHz": 23.7}, "As3": {"Vzz_1e21_V_per_m2": 2.5, "asymmetry": 0.22, "Vzz_axis": "towards a neighbouring Li", "isotope": "75As", "quadrupole_coupling_size_MHz": 18.8, "highest_NQR_line_MHz": 9.49}}}, "structure": {"cell": {"a": 4.502, "b": 26.829, "c": 7.874}, "sites": [["Li", "4a", 0, 0.0584, 0], ["Li", "4a", 0, 0.1619, 0.1341], ["Li", "4a", 0, 0.271, 0.4478], ["Li", "4a", 0, 0.2886, 0.7764], ["Li", "4a", 0, 0.4289, 0.2867], ["Ba", "4a", 0, 0.1626, 0.7204], ["Ba", "4a", 0, 0.4572, 0.8547], ["As", "4a", 0, 0.0376, 0.6657], ["As", "4a", 0, 0.2572, 0.1019], ["As", "4a", 0, 0.3761, 0.5489]], "relaxed_in": "r²SCAN", "starting_structure": "a calculated one from the Alexandria database"}, "ground_state": {"method": "r²SCAN", "program": "dft", "energy_above_hull_meV_per_atom": 62, "magnetic_order": "none"}, "notes_on_the_results": {"notes": ["By Löwdin's projections, As1's p orbital along the axis of Vzz holds 1.43 electrons, and the two across it 1.47 each on average; As2's p orbital along the axis of Vzz holds 1.52 electrons, and the two across it 1.53 each on average; As3's p orbital along the axis of Vzz holds 1.54 electrons, and the two across it 1.52 each on average. These counts move charge from anions to cations, so they compare only between sites with like neighbours, and to about 0.03 electron. In our tests an imbalance of under 0.2 electron followed the gradient poorly.", "Where the asymmetry is near 1, Vzz's sign and axis say little."]}, "run_times": {"this_property": ["r²SCAN single point with electric field gradients (20 atoms, 135 k-points): 16 s on 16 vCPUs (Intel Xeon).", "r²SCAN single point (20 atoms, 135 k-points): 17 s on 16 vCPUs (AMD EPYC).", "Together these used 8.8 vCPU-minutes."]}}